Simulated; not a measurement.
{"formula": "ZnIn2Te4", "space_group": "I-4", "property": "relaxed structure and ground state", "method": {"name": "vdW-DF2", "program": "VASP 6.6.1", "in_general": "The crystal is relaxed with density functional theory in VASP, a plane-wave PAW code, using vdW-DF2, a nonlocal van der Waals functional, with spin. DFT starts from a learned potential's guess (PET-MAD or PET-OMat) where that lies near the starting structure, and from the starting structure too where the guess goes far. A few collinear magnetic orders are tried wherever a moment survives, and the relaxation keeps the starting symmetry unless such an order lowers it. All this is at 0 K, for perfectly ordered crystals, without zero-point energy, spin–orbit coupling or a Hubbard U. VASP gives the energies, forces and stresses, and our own optimiser moves the atoms and the cell, with the stress corrected for the finite cutoff.", "caveats": ["Spin–orbit coupling, which is left out, may narrow or close this gap. In our tests on 257 tellurides, pooled over methods from PBE and r²SCAN to hybrids and G₀W₀, it took 0.2 eV off the gap in the median, and up to 0.6."]}, "values": {"volume_Å3_per_atom": 38.29, "density_g_per_cm3": 4.99, "formation_energy_eV_per_atom": -0.401, "band_gap_eV": 0.45, "least_direct_gap_eV": 0.45, "magnetic_order": "none"}, "structure": {"cell": {"a": 6.422, "c": 13.001}, "sites": [["Zn", "2a", 0, 0, 0], ["In", "2b", 0, 0, 0.5], ["In", "2c", 0, 0.5, 0.25], ["Te", "8g", 0.2141, 0.2655, 0.8681]], "relaxed_in": "vdW-DF2", "starting_structure": "a calculated one from the Materials Project", "before_relaxation": {"space_group": "I-4", "cell": {"a": 6.209, "c": 12.495}, "sites": [["Zn", "2a", 0, 0, 0], ["In", "2b", 0, 0, 0.5], ["In", "2c", 0, 0.5, 0.25], ["Te", "8g", 0.2169, 0.2617, 0.8691]]}}, "notes_on_the_results": {"notes": ["Relaxed ZnIn₂Te₄: space group I-4, 7 atoms in the primitive cell, 38.29 Å³ per atom, 4.99 g/cm³", "Neighbours: Zn has 4 Te at 2.78 Å [ZnTe₄ tetrahedron, angles 104 to 112°]. In1 has 4 Te at 2.93 Å [InTe₄ tetrahedron]. In2 has 4 Te at 2.94 Å [InTe₄ tetrahedron, angles 106 to 117°]. Te has 1 Zn at 2.78 Å and 2 In at 2.93 and 2.94 Å.", "Formation energy: −0.401 eV per atom, from hcp Zn (space group P6_3/mmc), tetragonal In (space group I4/mmm) and trigonal Te (space group P3_121).", "Magnetism: no moments survive from a start with parallel spins.", "Band gap (vdW-DF2): 0.45 eV, direct, at Γ. Spin–orbit coupling, which is left out, may narrow or close this gap. In our tests on 257 tellurides, pooled over methods from PBE and r²SCAN to hybrids and G₀W₀, it took 0.2 eV off the gap in the median, and up to 0.6."]}, "run_times": {"this_calculation": ["VASP, vdW-DF2 single point, 2 runs (7 atoms): 40 s (16 k-points, spin-polarised, light settings) and 57 s (128 k-points) on 16 vCPUs (AMD EPYC).", "The learned potential PET-OMat, finite-difference Hessian to precondition DFT's relaxation, 2 runs (7 atoms): 12 to 13 s each on 4 vCPUs (AMD EPYC).", "VASP, vdW-DF2 relaxation, 2 runs (7 atoms): 2.3 min (75 k-points, 3 steps) and 2.8 min (36 k-points, 4 steps) on 16 vCPUs.", "VASP, vdW-DF2 single point with band energies (7 atoms, 75 k-points, bands at 123 k-points): 2.4 min on 16 vCPUs (Intel Xeon).", "Together these used 2.5 vCPU-hours."]}}